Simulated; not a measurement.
{"formula": "Ca3Rh2Au", "space_group": "P4/mmm", "property": "optical response and colour of a metal", "method": {"name": "r²SCAN", "program": "dft", "known_error": "In our tests on 21 metals, its reflectance near 633 nm missed the measured one by 4 percentage points in the median, but by 19 to 28 in copper, TiN and AuAl₂, and in an earlier test by 38 in VN."}, "notes": ["The spectrum is that of independent particles, without local fields or spin–orbit coupling. The free electrons' damping isn't calculated, but taken as 0.1 eV. The transitions between bands are smeared by 0.1 eV, and their lifetimes, which would smooth peaks and dips, are left out.", "A reflectance is a flat surface's at normal incidence, and the colour is that of its mirror reflection in daylight. They and ε are means over polarisations. The film is free-standing and has that mean ε, and the sunlight is AM1.5G. The sphere is far smaller than the wavelength, and a value for a range is a mean over photon energy.", "The lowest plasmon is taken as the first energy at which ε₁ rises through zero with an ε₂ under 2, or under 5 if that zero is sharp. The strongest peak of energy loss can lie far higher. Over 8 eV ε₁ often grazes zero, so the plasmon can be many eV wide, and another zero could have counted. Its energy hasn't been tested against measurement."], "values": {"unscreened_plasma_energy_of_free_electrons_eV": 4.62, "least_unscreened_plasma_energy_over_polarisations_eV": 4.05, "polarisation_of_plasmon_and_onset": "across c", "lowest_plasmon_eV": 10.27, "interband_onset_eV": null, "reflectance_percent": {"450 nm": 58, "550 nm": 58, "633 nm": 63, "650 nm": 63}, "permittivity_at_633_nm": {"ε1": -8.4, "ε2": 12}, "interband_ε2": {"0.5 eV": 58, "0.75 eV": 66, "1 eV": 33, "1.25 eV": 24, "1.5 eV": 19, "2 eV": 11, "3 eV": 5.4, "5 eV": 7.0}, "plasmonic_quality_−ε1/ε2_at_633_nm": 0.71, "colour_CIELAB": {"L*": 82, "a*": 1, "b*": 2, "C*": 2}, "sunlight_absorbed_by_an_opaque_piece_percent": 34, "daylight_through_a_10_nm_film_percent": 37, "width_of_hyperbolic_range_eV": 0.0, "absorption_of_a_small_sphere_in_water_um2_per_um3": {"400 to 700 nm": 31, "700 to 1350 nm": 5.4}, "mean_interband_ε2_from_800_to_2500_nm": 41}, "structure": {"cell": {"a": 3.391, "c": 10.875}, "sites": [["Rh", "2g", 0, 0, 0.3373], ["Au", "1a", 0, 0, 0], ["Ca", "1d", 0.5, 0.5, 0.5], ["Ca", "2h", 0.5, 0.5, 0.1827]], "relaxed_in": "r²SCAN", "starting_structure": "a guess, made by putting other elements into a known structure and scaling its cell"}, "ground_state": {"method": "r²SCAN", "program": "dft", "energy_above_hull_meV_per_atom": 86, "magnetic_order": "none"}, "notes_on_the_results": {"notes": ["The free electrons' plasma energy is 4.62 eV (4.9 across c and 4.1 along c). The plasmon is given for light polarised across c, where the crystal conducts best. That polarisation's ε₁ first rises through zero at 3.70 eV, but with an ε₂ of 4.4 that is too damped to count as a plasmon. With such a loss a zero counts only if its width is under a fifth of its energy, and this one's width is 1.81 eV. The lowest zero that is sharp, or has little loss, is the plasmon at 10.27 eV.", "Up to 8 eV, the mean ε₂ of the transitions between bands has local peaks of 75 at 0.6 eV and 7.0 at 5.0 eV. For light polarised across c, the ε₂ of the transitions between bands is already over 1 at 0.3 eV, the lowest energy that is looked at, so no onset is given. A clear window, in which it stays under 1 just above the plasmon, is looked for only where the plasmon lies under 5 eV.", "At 633 nm, by axis, ε is −5.6 + 12i across c and −14 + 11i along c. Depending on the polarisation, it reflects 57% across c and 74% along c, a contrast of 17 points.", "Between 0.5 and 5 eV, a small sphere of it in water absorbs with its most prominent peak at 3.28 eV, where its cross-section for each volume is 73 μm² per μm³ and ε is −1.7 + 3.7i for the polarisation that absorbs most. The sphere's plasmon needs ε₁ near −3.5 and a small ε₂.", "From 5.05 eV to 5.60 eV, ε₁ is negative for one polarisation and positive for another, and that is the widest of several such stretches. But to count as hyperbolic it has to be larger in size than ε₂ in both, and no such range is 0.05 eV wide. Within that stretch it comes nearest at 5.38 eV, where ε is −0.80 + 5.6i across c and 1.1 + 7.5i along c."]}, "run_times": {"this_property": ["r²SCAN single point with independent-particle optics (6 atoms, 486 k-points, 105 bands, k·p interpolation between the k-points): 65 s on 4 vCPUs (AMD EPYC)."]}}